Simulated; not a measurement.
{"formula": "C18H20Cl6N2Si2", "space_group": "P-1", "property": "spin–orbit splittings at the band edges", "method": {"name": "r²SCAN with spin–orbit coupling", "program": "dft", "known_error": "In our tests on 11 semiconductors with no atom heavier than tellurium, r²SCAN's split-off energies were typically 5% under the measured ones (in Carrier and Wei, arXiv:cond-mat/0403409), while its gaps are usually too narrow, and its spin splittings have had only one test against measurement (Sakano et al., arXiv:1205.3005)."}, "notes": ["The bands, and so the gap, were made self-consistent with spin–orbit coupling, with no atom moved.", "The crystal has an inversion, which with time reversal keeps every level twofold, so no band's spins are split.", "Coordinates of k are in the reciprocal axes of the conventional cell.", "The remaining notes are on the crystal's structure and ground state.", "In a crystal of molecules, the gap in r²SCAN+rVV10 was typically 35 to 45% narrower than by G₀W₀ in our tests."], "structure": {"cell": {"a": 7.775, "b": 8.193, "c": 10.504, "alpha": 75.67, "beta": 79.47, "gamma": 62.57}, "sites": [["N", "2i", 0.1335, 0.3718, 0.1516], ["H", "2i", 0.0023, 0.3581, 0.6336], ["H", "2i", 0.0507, 0.923, 0.1906], ["H", "2i", 0.0719, 0.2999, 0.7958], ["H", "2i", 0.082, 0.1039, 0.0703], ["H", "2i", 0.1569, 0.9996, 0.6172], ["H", "2i", 0.2082, 0.4787, 0.9561], ["H", "2i", 0.249, 0.972, 0.1908], ["H", "2i", 0.2504, 0.2365, 0.6629], ["H", "2i", 0.3315, 0.4742, 0.5038], ["H", "2i", 0.3461, 0.7776, 0.4655], ["Si", "2i", 0.3584, 0.3021, 0.1994], ["C", "2i", 0.0126, 0.6588, 0.7532], ["C", "2i", 0.0264, 0.8274, 0.7372], ["C", "2i", 0.0883, 0.465, 0.0217], ["C", "2i", 0.0946, 0.0356, 0.1739], ["C", "2i", 0.1115, 0.3457, 0.6928], ["C", "2i", 0.1251, 0.5273, 0.6726], ["C", "2i", 0.1489, 0.8673, 0.6331], ["C", "2i", 0.246, 0.5726, 0.5692], ["C", "2i", 0.2551, 0.7425, 0.5481], ["Cl", "2i", 0.365, 0.1637, 0.3887], ["Cl", "2i", 0.42, 0.5222, 0.1864], ["Cl", "2i", 0.4271, 0.8737, 0.9125]], "relaxed_in": "r²SCAN+rVV10", "starting_structure": "a measured one from the Crystallography Open Database"}, "values": {"r²SCAN_gap_without_the_coupling_eV": 3.28, "r²SCAN_gap_with_the_coupling_eV": 3.28, "valence_top_at": "zone-boundary point k = (0, 0.5, 0)", "conduction_bottom_at": "zone-boundary point k = (0.5, 0.5, 0)", "valence_spin_splitting_meV": 0, "valence_spin_splitting_coefficient_α_eV_Å": 0, "conduction_spin_splitting_meV": 0, "conduction_spin_splitting_coefficient_α_eV_Å": 0}, "ground_state": {"method": "r²SCAN+rVV10", "program": "dft", "energy_above_hull_meV_per_atom": 148, "magnetic_order": "none"}, "notes_on_the_results": {"notes": ["Without the coupling, neither edge is a threefold level that lies clear of the other bands, so no split-off energy is given.", "The remaining notes are on the crystal's structure and ground state.", "Its volume ends 8% smaller than in the measured structure from which it began. The calculation leaves out thermal and zero-point expansion."]}, "run_times": {"this_property": ["r²SCAN single point, 2 runs (48 atoms): 7 s (18 k-points) and 17 s (80 k-points) on 16 vCPUs (AMD EPYC).", "r²SCAN single point with band energies, 2 runs (48 atoms, 18 k-points): 19 s (bands at 45 k-points) and 20 s (bands at 87 k-points) on 16 vCPUs (AMD EPYC).", "r²SCAN+SOC single point with band energies (48 atoms, 18 k-points, with a search for the band edges over many further k-points): 21 s on 16 vCPUs (AMD EPYC).", "Together these used 22 vCPU-minutes."]}}